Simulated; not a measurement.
{"property": "hyperfine couplings of a paramagnetic defect, as ESR and ENDOR would see them", "host": "bixbyite Y₂O₃", "formula": "Y2O3", "defect": "Hf on a site of Y next to a vacancy of Y", "symbol": "Hf_Y–v_Y", "charge": -1, "spin_S": "1/2", "lies_on": "site 1 of Y's 2 kinds (6 O at a mean 2.28 Å in the crystal) and site 2 of Y's 2 kinds (6 O at a mean 2.28 Å in the crystal)", "method": "Every coupling is calculated by DFT, and not measured, in the plane-wave PAW program VASP 6.6.1 (a patched build), with the tensors as in Szász, Hornos, Marsman and Gali (Phys. Rev. B 88, 075202). Each is under its method's name: the screened hybrid HSE06; DD-PBE0, an unscreened hybrid with a share of 1/ε∞ = 0.267 of exact exchange (with ε∞ from r²SCAN in our DFT code); the meta-GGA r²SCAN; or the GGA PBEsol. With less exact exchange a trapped carrier tends to spread further. The cell has 160 sites, on r²SCAN's lattice from our DFT code, with the Γ point alone, a cutoff of 400 eV and the PAW files Hf_sv, O and Y_sv. The starting structure and the spin came from an earlier search over sites, shapes and spins, in r²SCAN and HSE06 in our DFT code. HSE06 relaxed it at that spin, aiming at forces under 0.05 eV/Å. Each method was then made self-consistent at that one structure and spin, from HSE06's orbitals. The contact term includes VASP's perturbative term for the core's polarisation at O, which VASP finds with a GGA's potential in every method. It leaves out the frozen core's polarisation at Hf and Y. No quadrupole coupling is given for Hf, as the field gradient there depends too much on the PAW file or on spin–orbit coupling. The calculation is scalar-relativistic, with no spin–orbit coupling, and so has no g shift and no orbital term. It has no vibrations either. Nuclear spins, moments and abundances are from EasySpin's table, after Stone (IAEA INDC(NDS)-0658 and 0650).", "lab_check": "For nuclei other than transition-metal guests' own, the method passed its check against 73 measured couplings of 45 centres: HSE06's median error in a coupling's size was 7%, with 65 within 30%. DD-PBE0's was 7%, r²SCAN's 10% and PBEsol's 19%. HSE06's median error in 16 measured quadrupole couplings' sizes was 8%, and 58 of 71 centres had the point group of their source's model. Signs weren't checked, and many of the measured values were read from abstracts or from others' tables. Another 8 measured centres have no finished calculation.", "known_error": "In tests in HSE06 on a few centres, the largest coupling of the atom with the most spin changed by up to 7% in a cell twice as large (5 centres, in SiC, AlN, Si₃N₄ and HfO₂), by up to 3% with a higher cutoff and finer grids (9 centres), and by under 1% when relaxed further (10). In the first two of those tests, weaker couplings changed by up to 11% and 6%. All of those were at the Γ point. For five more centres in smaller cells of InGaZnO₄, In₂O₃ and ZnO, three of them at a mean-value point, the higher cutoff and finer grids changed none by over 4%. In narrower gaps the spin reaches further, and the errors are larger: for Se⁺ in Si, in PBEsol, 512 sites on a mesh changed the nearest Si's coupling by about 20%, and a weaker one by over a factor of two. Each PAW file was tested on a few small radicals or free ions, against all-electron X2C in PySCF in the same functional, with the coupling's operator by our own code. Each isotope below has VASP's error in a for the worst test with s-like spin, and for the worst with pure p or d spin, whose a comes from polarisation alone, where there was such a test. Those errors are percentages of the all-electron HSE06 value, and a positive one lies on the side away from zero. With p or d spin, much of r²SCAN's and PBEsol's difference from HSE06 in a is this error in the core's treatment, so b and the atoms' spins compare the functionals more fairly. The field gradients weren't tested in that way. Quadrupole couplings of B, Zn, Ga, Ge and In may be somewhat off. Searching 61 defects again, with three times the random moves, found a lower state at 7 of their 183 stable charges (4%).", "definitions": "Couplings are for H = S·A·I, with the state's whole spin S, and include the sign of the isotope's magnetic moment. The isotropic part a is the contact term. The axial part b is half of the dipolar principal value of largest size, so an axial tensor has a + 2b along its axis and a − b across it. At g = 2, 28.0 MHz splits a line by 1 mT. Vzz is the electric field gradient's principal value of largest size, and η is |Vxx − Vyy|/|Vzz|. In the methods other than HSE06, b and Vzz are from the principal values whose axes lie nearest to HSE06's. An atom's spin is the net spin, in electrons, of all the space that is nearer to it than to any other atom, so a vacancy's is shared among its neighbours. The parts by angular momentum are those within its PAW sphere, which misses much of a diffuse orbital and can take in some of a neighbour's. Places are in Å from the defect's middle. They and the axes are in the Cartesian frame of the primitive cell below. A small v is a vacancy.", "notes": ["In the search this charge was never the lowest, at any Fermi level in the gap, so it would be seen only out of equilibrium, as after light or irradiation."], "structure_in_HSE06": {"in_words": "One Hf lies on a 6-fold site of Y, with 6 O at 1.98 to 2.27 Å. A 6-fold site of Y is empty, 3.49 Å from the Hf.", "atoms_as_element_x_y_z_spin": ["Hf 1.15 -0.01 -1.31 0.00", "O 0.68 1.45 -0.05 0.00", "O 0.14 -1.49 -0.28 0.00", "O 2.75 -0.90 -0.27 0.00", "O 2.70 0.95 -2.47 0.00", "O 0.42 -1.29 -2.94 0.00", "O -0.08 1.39 -2.60 0.00", "O -2.38 1.70 2.78 0.89", "O -2.69 1.27 -0.36 0.02", "O 0.36 -1.24 3.03 0.00", "O -2.87 -1.53 2.59 0.01"]}, "spin_on_all_atoms_by_element": {"HSE06": {"Hf": 0.0, "O": 1.02, "Y": -0.02}, "DD-PBE0": {"Hf": 0.0, "O": 1.02, "Y": -0.02}, "r²SCAN": {"Hf": 0.0, "O": 1.03, "Y": -0.03}, "PBEsol": {"Hf": 0.0, "O": 1.02, "Y": -0.02}}, "isotopes": {"¹⁷⁷Hf": {"I": "7/2", "γ/2π_MHz/T": 1.728, "Q_barn": 3.37, "natural_abundance_percent": 18.6, "tests_on_radicals": {"with pure d spin": "none", "with s-like spin": {"all_electron_a_in_HSE06_MHz": 511, "VASP's_error_percent": {"HSE06": 10, "r²SCAN": 10, "PBEsol": 12}}, "VASP's_error_in_b_in_HSE06_percent": -7}}, "¹⁷O": {"I": "5/2", "γ/2π_MHz/T": -5.774, "Q_barn": -0.0256, "natural_abundance_percent": 0.038, "tests_on_radicals": {"with s-like spin": {"all_electron_a_in_HSE06_MHz": -275, "VASP's_error_percent": {"HSE06": 3, "r²SCAN": 15, "PBEsol": 6}}, "with pure p spin": {"all_electron_a_in_HSE06_MHz": -58.8, "VASP's_error_percent": {"HSE06": 5, "r²SCAN": 69, "PBEsol": 19}}, "VASP's_error_in_b_in_HSE06_percent": 2}}, "⁸⁹Y": {"I": "1/2", "γ/2π_MHz/T": -2.095, "natural_abundance_percent": 100.0, "tests_on_radicals": {"with pure d spin": "none", "with s-like spin": {"all_electron_a_in_HSE06_MHz": -782, "VASP's_error_percent": {"HSE06": 3, "r²SCAN": 4, "PBEsol": 3}}, "VASP's_error_in_b_in_HSE06_percent": 8}}}, "about_the_shells": "No symmetry was imposed on the runs. The approximate point group has those of the crystal's operations that keep the nearby atoms within 0.07 Å (0.2 Å in a flexible network, if its bonds match), and the main spins and their couplings within 15%, in HSE06 or on a mesh if one was run. Spins and tensors are averaged over it, since the supercell and its k-point often have less symmetry than the defect. Where they split like nuclei by more than that, the group found is too low. A shell is the nuclei of one element that lie about as far from the defect's middle and whose principal values match within about 5% of the largest, by symmetry or by chance. Its values are their mean, and its place, neighbours and axis are those of one of them. Only the defect's own atoms, those with the most spin and the most strongly coupled are given, and none that lies nearly as close to the defect's image in the next cell. The values are for one frozen structure, whose spin can be gathered on fewer atoms than ESR finds. A real centre that hops or tunnels between like distortions shows their average, and one on another of the host's sites may differ.", "approximate_point_group": "C1", "shells": [{"nucleus": "¹⁷⁷Hf", "count": 1, "role": "the defect's own", "place_Å": "1.15 -0.01 -1.31", "from_the_nearest_atom_with_the_most_spin_Å": 5.67, "neighbours": "6 O at 1.98 to 2.27 Å", "spin_on_each_atom": {"HSE06": 0.0, "DD-PBE0": 0.0, "r²SCAN": 0.0, "PBEsol": 0.0}, "isotropic_a_MHz": {"HSE06": -0.02, "DD-PBE0": -0.02, "r²SCAN": -0.05, "PBEsol": -0.09}, "axial_b_MHz": {"HSE06": 0.02, "DD-PBE0": 0.02, "r²SCAN": 0.03, "PBEsol": 0.04}, "principal_values_in_HSE06_MHz": [-0.05, -0.04, 0.03]}, {"nucleus": "¹⁷O", "count": 1, "role": "the one with the most spin in HSE06", "place_Å": "-2.38 1.70 2.78", "neighbours": "3 Y at 2.28 to 2.40 Å", "spin_on_each_atom": {"HSE06": 0.887, "DD-PBE0": 0.898, "r²SCAN": 0.788, "PBEsol": 0.617}, "spin_in_its_sphere_in_HSE06": {"s": 0.012, "p": 0.686}, "isotropic_a_MHz": {"HSE06": -40.5, "DD-PBE0": -41.7, "r²SCAN": -84.9, "PBEsol": -19.8}, "core's_part_of_a_in_HSE06_MHz": 107, "axial_b_MHz": {"HSE06": -126, "DD-PBE0": -128, "r²SCAN": -114, "PBEsol": -87.0}, "principal_values_in_HSE06_MHz": [-293, 86.3, 85.2], "axis_of_b_in_HSE06": "0.72 -0.25 -0.65", "quadrupole_coupling_eQVzz/h_MHz": {"HSE06": -16.0, "DD-PBE0": -16.2, "r²SCAN": -14.2, "PBEsol": -10.5}, "η_in_HSE06": 0.03}, {"nucleus": "¹⁷O", "count": 1, "place_Å": "-5.06 1.07 2.79", "from_the_nearest_atom_with_the_most_spin_Å": 2.76, "neighbours": "4 Y at 2.27 to 2.37 Å", "spin_on_each_atom": {"HSE06": 0.041, "DD-PBE0": 0.038, "r²SCAN": 0.064, "PBEsol": 0.085}, "spin_in_its_sphere_in_HSE06": {"s": 0.001, "p": 0.038}, "isotropic_a_MHz": {"HSE06": -6.18, "DD-PBE0": -6.17, "r²SCAN": -9.75, "PBEsol": -4.8}, "core's_part_of_a_in_HSE06_MHz": 6.25, "axial_b_MHz": {"HSE06": -7.52, "DD-PBE0": -7.07, "r²SCAN": -10.8, "PBEsol": -13.2}, "principal_values_in_HSE06_MHz": [-21.2, 1.36, 1.31], "axis_of_b_in_HSE06": "0.85 0.50 0.14", "quadrupole_coupling_eQVzz/h_MHz": {"HSE06": -0.56, "DD-PBE0": -0.55, "r²SCAN": -0.81, "PBEsol": -0.99}, "η_in_HSE06": 0.56}, {"nucleus": "¹⁷O", "count": 1, "place_Å": "-2.63 1.41 5.55", "from_the_nearest_atom_with_the_most_spin_Å": 2.79, "neighbours": "4 Y at 2.26 to 2.33 Å", "spin_on_each_atom": {"HSE06": 0.04, "DD-PBE0": 0.037, "r²SCAN": 0.059, "PBEsol": 0.077}, "spin_in_its_sphere_in_HSE06": {"s": 0.001, "p": 0.037}, "isotropic_a_MHz": {"HSE06": -6.23, "DD-PBE0": -6.21, "r²SCAN": -9.64, "PBEsol": -4.82}, "core's_part_of_a_in_HSE06_MHz": 5.94, "axial_b_MHz": {"HSE06": -7.2, "DD-PBE0": -6.8, "r²SCAN": -9.99, "PBEsol": -11.7}, "principal_values_in_HSE06_MHz": [-20.6, 0.99, 0.95], "axis_of_b_in_HSE06": "0.13 -0.32 0.94", "quadrupole_coupling_eQVzz/h_MHz": {"HSE06": -1.26, "DD-PBE0": -1.23, "r²SCAN": -1.56, "PBEsol": -1.63}, "η_in_HSE06": 0.27}, {"nucleus": "¹⁷O", "count": 1, "place_Å": "-2.69 1.27 -0.36", "from_the_nearest_atom_with_the_most_spin_Å": 3.18, "neighbours": "3 Y at 2.14 to 2.21 Å", "spin_on_each_atom": {"HSE06": 0.023, "DD-PBE0": 0.021, "r²SCAN": 0.043, "PBEsol": 0.069}, "spin_in_its_sphere_in_HSE06": {"s": 0.001, "p": 0.021}, "isotropic_a_MHz": {"HSE06": -3.35, "DD-PBE0": -3.23, "r²SCAN": -6.23, "PBEsol": -3.24}, "core's_part_of_a_in_HSE06_MHz": 3.36, "axial_b_MHz": {"HSE06": -4.02, "DD-PBE0": -3.67, "r²SCAN": -6.9, "PBEsol": -9.82}, "principal_values_in_HSE06_MHz": [-11.4, 0.78, 0.55], "axis_of_b_in_HSE06": "0.50 -0.15 0.85", "quadrupole_coupling_eQVzz/h_MHz": {"HSE06": -1.44, "DD-PBE0": -1.44, "r²SCAN": -1.88, "PBEsol": -2.01}, "η_in_HSE06": 0.05}, {"nucleus": "⁸⁹Y", "count": 1, "place_Å": "-3.87 2.34 1.18", "from_the_nearest_atom_with_the_most_spin_Å": 2.28, "neighbours": "6 O at 2.21 to 2.37 Å", "spin_on_each_atom": {"HSE06": -0.009, "DD-PBE0": -0.009, "r²SCAN": -0.011, "PBEsol": -0.01}, "spin_in_its_sphere_in_HSE06": {"s": -0.002, "p": -0.005, "d": -0.011, "f": 0.001}, "isotropic_a_MHz": {"HSE06": 7.61, "DD-PBE0": 7.63, "r²SCAN": 7.76, "PBEsol": 6.4}, "axial_b_MHz": {"HSE06": -0.16, "DD-PBE0": -0.17, "r²SCAN": -0.18, "PBEsol": -0.17}, "principal_values_in_HSE06_MHz": [7.92, 7.63, 7.29]}, {"nucleus": "⁸⁹Y", "count": 1, "place_Å": "-1.09 2.72 4.40", "from_the_nearest_atom_with_the_most_spin_Å": 2.3, "neighbours": "6 O at 2.23 to 2.32 Å", "spin_on_each_atom": {"HSE06": -0.006, "DD-PBE0": -0.006, "r²SCAN": -0.008, "PBEsol": -0.007}, "spin_in_its_sphere_in_HSE06": {"s": -0.001, "p": -0.004, "d": -0.008, "f": 0.001}, "isotropic_a_MHz": {"HSE06": 6.5, "DD-PBE0": 6.53, "r²SCAN": 6.84, "PBEsol": 5.42}, "axial_b_MHz": {"HSE06": -0.43, "DD-PBE0": -0.42, "r²SCAN": -0.45, "PBEsol": -0.43}, "principal_values_in_HSE06_MHz": [7.07, 6.78, 5.65], "axis_of_b_in_HSE06": "0.71 -0.60 0.37"}, {"nucleus": "⁸⁹Y", "count": 1, "place_Å": "-3.49 -0.07 3.97", "from_the_nearest_atom_with_the_most_spin_Å": 2.4, "neighbours": "6 O at 2.11 to 2.40 Å", "spin_on_each_atom": {"HSE06": -0.005, "DD-PBE0": -0.005, "r²SCAN": -0.007, "PBEsol": -0.006}, "spin_in_its_sphere_in_HSE06": {"s": -0.001, "p": -0.002, "d": -0.006, "f": 0.001}, "isotropic_a_MHz": {"HSE06": 5.27, "DD-PBE0": 5.14, "r²SCAN": 5.4, "PBEsol": 4.77}, "axial_b_MHz": {"HSE06": -0.68, "DD-PBE0": -0.68, "r²SCAN": -0.88, "PBEsol": -1.01}, "principal_values_in_HSE06_MHz": [6.13, 5.76, 3.91], "axis_of_b_in_HSE06": "0.43 0.71 -0.56"}], "agreement_between_methods": {"about": "Each is against HSE06. The overlap is 1 − Σ|s − s′|/Σ(|s| + |s′|) over all atoms, and is 1 where their spins are the same. The counts and the mean are over the shells above that have a principal value of 5 MHz or more in HSE06, and the mean is of the changes' sizes, in the principal value whose axis lies nearest to that of HSE06's largest. DD-PBE0 has nearly HSE06's share of exact exchange in this host, so their agreement is little test.", "DD-PBE0": {"overlap_of_the_atoms'_spins": 0.99, "shells_with_the_same_sign_of_a": "7 of 7", "same_strongest_shell": true, "mean_change_in_the_largest_principal_value_percent": 3}, "r²SCAN": {"overlap_of_the_atoms'_spins": 0.9, "shells_with_the_same_sign_of_a": "7 of 7", "same_strongest_shell": true, "mean_change_in_the_largest_principal_value_percent": 27}, "PBEsol": {"overlap_of_the_atoms'_spins": 0.74, "shells_with_the_same_sign_of_a": "7 of 7", "same_strongest_shell": true, "mean_change_in_the_largest_principal_value_percent": 37}}, "host_crystal": {"space_group": "Ia-3", "primitive_cell_Å": ["5.3045 5.3045 5.3045", "5.3045 -5.3045 -5.3045", "-5.3045 5.3045 -5.3045"], "supercell_matrix": [[-1, 1, 0], [0, -1, 1], [1, 2, 1]], "nearest_image_Å": 15}, "run_times": ["a rough start in PBEsol or PBEsol+U, an HSE06 relaxation, and the couplings in HSE06 and then in the three other methods, in VASP (159 atoms): 9,267 s on 32 vCPUs (AMD EPYC)."]}